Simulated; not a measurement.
{"formula": "C5H9Cl2N3", "space_group": "P2_1/c", "property": "spin–orbit splittings at the band edges", "method": {"name": "r²SCAN with spin–orbit coupling", "program": "dft", "known_error": "In our tests on 11 semiconductors with no atom heavier than tellurium, r²SCAN's split-off energies were typically 5% under the measured ones (in Carrier and Wei, arXiv:cond-mat/0403409), while its gaps are usually too narrow, and its spin splittings have had only one test against measurement (Sakano et al., arXiv:1205.3005)."}, "notes": ["The bands, and so the gap, were made self-consistent with spin–orbit coupling, with no atom moved.", "The crystal has an inversion, which with time reversal keeps every level twofold, so no band's spins are split.", "Coordinates of k are in the reciprocal axes of the conventional cell.", "The remaining notes are on the crystal's structure and ground state.", "In a crystal of molecules, the gap in r²SCAN+rVV10 was typically 35 to 45% narrower than by G₀W₀ in our tests."], "structure": {"cell": {"a": 7.164, "b": 8.573, "c": 13.986, "beta": 116.74}, "sites": [["C", "4e", -0.0006, 0.2134, 0.1014], ["C", "4e", 0.0558, 0.0216, 0.6602], ["C", "4e", 0.1206, 0.3229, 0.1757], ["C", "4e", 0.1871, 0.7562, 0.4868], ["C", "4e", 0.246, 0.5904, 0.9978], ["H", "4e", 0.0495, 0.0927, 0.1128], ["H", "4e", 0.1386, 0.7117, 0.2018], ["H", "4e", 0.1755, 0.132, 0.4364], ["H", "4e", 0.2628, 0.2114, 0.7446], ["H", "4e", 0.2832, 0.6706, 0.5448], ["H", "4e", 0.3409, -0.0008, 0.8717], ["H", "4e", 0.3873, 0.5443, 0.0628], ["H", "4e", 0.4141, 0.6792, 0.3463], ["H", "4e", 0.4614, 0.5208, 0.2886], ["N", "4e", 0.1238, 0.0162, 0.4261], ["N", "4e", 0.1563, 0.5982, 0.2271], ["N", "4e", 0.3552, 0.5714, 0.3134], ["Cl", "4e", 0.2742, 0.1483, 0.9629], ["Cl", "4e", 0.3516, 0.5725, 0.7677]], "relaxed_in": "r²SCAN+rVV10", "starting_structure": "a measured one from the Crystallography Open Database"}, "values": {"r²SCAN_gap_without_the_coupling_eV": 3.31, "r²SCAN_gap_with_the_coupling_eV": 3.31, "valence_top_at": "near k = (0.08, 0, −0.33)", "conduction_bottom_at": "near k = (0.17, 0, 0)", "valence_spin_splitting_meV": 0, "valence_spin_splitting_coefficient_α_eV_Å": 0, "conduction_spin_splitting_meV": 0, "conduction_spin_splitting_coefficient_α_eV_Å": 0}, "ground_state": {"method": "r²SCAN+rVV10", "program": "dft", "energy_above_hull_meV_per_atom": 229, "magnetic_order": "none"}, "notes_on_the_results": {"notes": ["Without the coupling, neither edge is a threefold level that lies clear of the other bands, so no split-off energy is given.", "The remaining notes are on the crystal's structure and ground state.", "Another structure of this formula, a measured one (COD 2220627) in space group P2_1/c too, made of separate Cl and C₅H₉N₃ groups whose atoms are bonded differently, lies 76 meV per atom below the crystal."]}, "run_times": {"this_property": ["r²SCAN single point, 2 runs (76 atoms): 11 s (75 k-points) and 14 s (18 k-points) on 16 vCPUs.", "r²SCAN single point with band energies, 2 runs (76 atoms, 18 k-points): 17 s (bands at 55 k-points) and 27 s (bands at 13 k-points) on 16 vCPUs.", "r²SCAN+SOC single point with band energies (76 atoms, 18 k-points, with a search for the band edges over many further k-points): 22 s on 16 vCPUs (AMD EPYC).", "Together these used 24 vCPU-minutes."]}}